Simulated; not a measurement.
{"formula": "MgZn7Se8", "space_group": "F-43m", "property": "a dopant's or impurity's charge states, levels and formation energy", "of": {"defect": "K on Mg's site"}, "series": ["Guests on Mg's site in MgZn7Se8 (F-43m)", "K on Mg's site in different crystals"], "results": {"r²SCAN": {"method": {"name": "r²SCAN supercell at one k-point, searched from several starting structures in PBEsol, corrected for its size, and set against HSE06's band edges, with the energies of the states that are stable or nearly so from a larger supercell of 128 atoms", "program": "VASP 6.6.1 for the supercells and the alignment of the band edges, and our DFT code for the host's permittivities, gap in HSE06 and competing phases, with our own scripts for the search, the relaxations and the size correction", "known_error": "As it's run here, 23 levels of single acceptors were 0.20 eV from measured ones on average, or 48% of their mean depth, and mostly too deep. It gave no value for 1 more, which may be the harder ones. The tests of the method as it's run here weren't blind: the calculation, and our rules for which values count, were refined after results on those cases had been seen, though nothing was fitted to them. With earlier builds and no larger supercell, a blind test missed our pass mark on 15 acceptors, whose depths were 0.20 eV from measured ones on average (75% of the mean depth), and mostly too large. Localised holes have come out as much as 0.8 eV too deep, which for Zn in Ga₂O₃ was 108% of the measured depth. Formation energies were checked only for 8 interstitial 3d metals in Si, and were 0.43 eV (16%) from measured ones on average, and mostly too low.", "formation_energies": "They are VASP's, all raised by 0.02 eV, which is our DFT code's difference from it on single points at a charge of −1, each with its own elements. That is because VASP's PAW files here are lighter."}, "values": {"host_band_gap_in_HSE06_eV": 2.5, "stable_charges": [1, 0, -1], "transition_levels": [{"charges": "+1/0", "above_valence_band_eV": null, "below_conduction_band_eV": null}, {"charges": "0/-1", "rests_on": "the carrier's orbital in the distorted cell without it, which avoids self-interaction", "above_valence_band_eV": 0.97, "below_conduction_band_eV": 1.53, "kind": "hole localised at the defect"}], "formation_energy_with_fermi_level_at_valence_band_top_eV": {"+3": 2.71, "+1": 2.2, "0": 2.42, "-1": 3.4}, "formation_energy_with_fermi_level_in_mid_gap_eV": 2.15, "growth_for_these_energies": {"favours_the_defect": "most", "chemical_potentials_from_elements_at_0_K_eV": {"K": -2.18, "Mg": -2.81}, "in_equilibrium_with": ["the phases into which the crystal would decompose, in its place", "solid ZnSe from the Materials Project", "solid K₂Se₃ from the Materials Project", "solid K₂Zn₃Se₄ from the Materials Project", "solid MgSe from the Materials Project"]}, "unpaired_electrons": {"+1": 0, "0": 1, "-1": 0}, "capture_of_a_carrier": {"charge_before": 0, "captures": "electron", "zero_phonon_line_eV": 1.53, "relaxation_energy_eV": 0.28, "mean_phonon_energy_meV": 24, "huang_rhys_factor": 11.8, "classical_barrier_to_nonradiative_capture_eV": 1.39, "emission_peak_if_radiative_eV": 1.25, "emission_width_at_300_K_eV": 0.29}}, "bader_charges": {"method": "Bader's partition of r²SCAN's density in our DFT code, on VASP's structures and spins, in units of e. They are usually much smaller than formal charges.", "by_the_cell's_charge": {"+1": {"guest": 0.79, "atom_that_it_replaces": 1.64, "nearest_neighbours": [{"element": "Zn", "count": 2, "mean_charge": 0.81, "in_the_perfect_crystal": 0.84}, {"element": "Se", "count": 4, "mean_charge": -0.77, "in_the_perfect_crystal": -1.04}]}, "−1": {"guest": 0.75, "atom_that_it_replaces": 1.64, "nearest_neighbours": [{"element": "Se", "count": 4, "mean_charge": -0.93, "in_the_perfect_crystal": -1.04}]}}}, "second_code": {"method": "Our DFT code repeated the stable states in r²SCAN as single points on VASP's structures and spins, with its own PAW files and its own energies of the elements. It then searched each for a lower electronic state, with the spin free and the atoms held. The structures, the band edges, any change in a larger supercell and any hydrogen-like estimate are taken from the first calculation, so those aren't checked. For a localised carrier only the closed shell at its structure was repeated, since its energy is taken from that.", "levels_above_valence_band": {"(0/−1)": {"VASP_eV": 0.97, "dft_eV": 0.95, "difference_as_percent_of_the_gap": -0.6}}, "formation_energy_from_the_elements_in_mid_gap": {"VASP_eV": 2.76, "dft_eV": 2.77, "difference_as_percent": 0.6}, "search_by_charge": {"+1": "It found no state more than 0.05 eV lower.", "−1": "It found no state more than 0.05 eV lower."}}}, "HSE06": {"method": {"name": "HSE06 supercell at one k-point, with the atoms relaxed from where r²SCAN left them after a search in PBEsol, and also from where the other hybrid did, and corrected for its size, with r²SCAN's changes of energy in a larger supercell of 128 atoms", "program": "Our DFT code, after the semilocal runs in VASP 6.6.1, with our own scripts for the search, the relaxations and the size correction", "known_error": "As it's run here, 22 levels of single acceptors were 0.12 eV from measured ones on average, or 29% of their mean depth. It gave no value for 2 more, which may be the harder ones. The tests of the method as it's run here weren't blind: the calculation, and our rules for which values count, were refined after results on those cases had been seen, though nothing was fitted to them. It usually binds a localised hole less deeply than the study in r²SCAN does."}, "values": {"host_band_gap_eV": 2.5, "stable_charges": [1, 0, -1], "transition_levels": [{"charges": "+1/0", "above_valence_band_eV": 0.58, "below_conduction_band_eV": 1.92}, {"charges": "0/-1", "above_valence_band_eV": 0.68, "below_conduction_band_eV": 1.81}], "capture_of_a_carrier": {"charge_before": 0, "captures": "electron", "zero_phonon_line_eV": 1.81, "relaxation_energy_eV": 0.28, "mean_phonon_energy_meV": 18, "huang_rhys_factor": 15.1, "classical_barrier_to_nonradiative_capture_eV": 2.12, "emission_peak_if_radiative_eV": 1.53, "emission_width_at_300_K_eV": 0.29}}}, "DD-RSH-CAM": {"method": {"name": "DD-RSH-CAM supercell at one k-point, with the atoms relaxed from where r²SCAN left them after a search in PBEsol, and corrected for its size, with r²SCAN's changes of energy in a larger supercell of 128 atoms", "program": "Our DFT code, after the semilocal runs in VASP 6.6.1, with our own scripts for the search, the relaxations and the size correction", "known_error": "As it's run here, 20 levels of single acceptors were 0.53 eV from measured ones on average, or 122% of their mean depth, and mostly too deep. We count that as a miss. It gave no value for 4 more, which may be the harder ones. The tests of the method as it's run here weren't blind: the calculation, and our rules for which values count, were refined after results on those cases had been seen, though nothing was fitted to them. Localised holes have come out over 1 eV too deep, which for Li in MgO is over 150% of the measured depth."}, "values": {"host_band_gap_eV": 3.2, "stable_charges": [3, 1, 0, -1], "transition_levels": [{"charges": "+3/+1", "above_valence_band_eV": 0.1, "below_conduction_band_eV": 3.1}, {"charges": "+1/0", "above_valence_band_eV": 0.92, "below_conduction_band_eV": 2.28}, {"charges": "0/-1", "above_valence_band_eV": 0.98, "below_conduction_band_eV": 2.22}], "capture_of_a_carrier": {"charge_before": 0, "captures": "electron", "zero_phonon_line_eV": 2.22, "relaxation_energy_eV": 0.29, "mean_phonon_energy_meV": 20, "huang_rhys_factor": null, "classical_barrier_to_nonradiative_capture_eV": 3.28, "emission_peak_if_radiative_eV": 1.94, "emission_width_at_300_K_eV": 0.29}}}}, "agreement": "The functionals r²SCAN, HSE06 and DD-RSH-CAM agree that this defect can turn positive (a donor level) or negative (an acceptor level), but not on its charges: in r²SCAN and HSE06 it is stable at a charge of +1, 0 and −1; in DD-RSH-CAM at +3, +1, 0 and −1. A level counts here however deep it is, and needn't dope the crystal. Of the levels that can be compared, (0/−1) differs most: r²SCAN, HSE06 and DD-RSH-CAM put it 39%, 27% and 31% of the way up their gaps, and differ by 12% of the gap. Levels that aren't settled in r²SCAN are left out of this comparison, and may differ more. These results aren't independent: the hybrids start from r²SCAN's structures and spins, or from each other's, and try no other charge, and r²SCAN takes HSE06's band edges.", "formation_energy_from_the_elements_in_mid_gap": {"about": "The guest comes from its element at 0 K, and any atom that it replaces returns to its own, so no compound limits their chemical potentials. The Fermi level is in the middle of HSE06's gap, and each method has its own lowest charge there. The elements have r²SCAN's structures and magnetic orders in each method, but for weak moments and moves worth under 0.05 eV, and any change that r²SCAN found in a larger supercell is added in each. Unless it's noted otherwise, the r²SCAN and rev-vdW-DF2 values are VASP's, shifted by our DFT code's difference from it on single points in r²SCAN. The HSE06 value comes from the same code and supercells as its levels, with no dispersion forces. The rev-vdW-DF2 value comes from single points in VASP on r²SCAN's structures and spins, at each charge within 0.5 eV of the lowest in r²SCAN. HSE06's and rev-vdW-DF2's formation energies haven't been checked against measurements.", "r²SCAN": {"program": "VASP, shifted towards our DFT code", "charge": -1, "energy_eV": 2.77}, "HSE06": {"program": "our DFT code", "charge": -1, "energy_eV": 2.9, "by_charge_with_fermi_level_at_valence_band_top_eV": {"+1": 2.89, "0": 3.47, "−1": 4.15}}, "rev-vdW-DF2": {"program": "VASP, shifted towards our DFT code", "charge": -1, "energy_eV": 2.77}, "agreement": {"on_the_sign": "they agree", "spread_eV": 0.13, "spread_as_percent_of_the_mean_size": 5}}, "explaining_quantities": {"about": "These are for the first supercell, and the charges that came out stable, except those whose energy is only an estimate. Each functional relaxes from the last one's structure, and stops once it's predicted to gain under 8 meV more (16 in r²SCAN, after its first step), so distances may be a few hundredths of an Å off its own minimum, or still the last one's. One k-point can split bonds that should be equal, by as much as 6% for a soft centre in a narrow gap, and so a splitting of that size doesn't show a real distortion. A guest's move off its site may be false too. Orbitals are Kohn–Sham ones at the supercell's one k-point, which misses the band edges, and count from that functional's own valence-band top with no correction for the cell's charge, so they aren't transition levels. The nearest atoms needn't all be bonded.", "host_band_edges_on_r²SCAN's_structure_with_the_mean_potentials_aligned": {"r²SCAN": {"valence_band_top_eV": 0.0, "conduction_band_bottom_eV": 1.95}, "HSE06": {"valence_band_top_eV": -0.34, "conduction_band_bottom_eV": 2.16}}, "host_static_permittivity_in_r²SCAN_principal_values": [9.2, 9.2, 9.2], "r²SCAN": {"moments_and_shares": "within VASP's atomic spheres", "nearest_atoms_of_the_replaced_atom_Å": {"Se": [2.52, 2.52, 2.52, 2.52]}, "by_charge": {"+1": {"nearest_atoms_Å": {"Se": [2.9, 2.94, 3.13, 3.13], "Zn": [3.46, 3.5]}, "guest_off_its_site_Å": 1.17, "largest_move_of_a_host_atom_Å": 1.32, "the_cell's_moment_μB": 0, "highest_filled_orbital": {"eV": 0.09, "percent_on_the_guest": 2}, "lowest_empty_orbital": {"eV": 1.35, "percent_on_the_guest": 6}}, "0": {"nearest_atoms_Å": {"Se": [2.79, 2.87, 2.91, 2.93]}, "guest_off_its_site_Å": 0.56, "largest_move_of_a_host_atom_Å": 0.81, "percent_of_the_trapped_carrier_on_the_guest": 7}, "-1": {"nearest_atoms_Å": {"Se": [2.84, 2.88, 2.88, 2.91]}, "guest_off_its_site_Å": 0.28, "largest_move_of_a_host_atom_Å": 0.58, "the_cell's_moment_μB": 0, "highest_filled_orbital": {"eV": 0.17, "percent_on_the_guest": 3}, "lowest_empty_orbital": {"eV": 2.78, "percent_on_the_guest": 0}}}}, "HSE06": {"moments_and_shares": "Hirshfeld's and Voronoi's, in our DFT code", "nearest_atoms_of_the_replaced_atom_Å": {"Se": [2.52, 2.52, 2.52, 2.52]}, "by_charge": {"+1": {"nearest_atoms_Å": {"Se": [2.89, 2.94, 3.08, 3.09], "Zn": [3.49, 3.52]}, "guest_off_its_site_Å": 1.16, "largest_move_of_a_host_atom_Å": 1.35, "the_cell's_moment_μB": 0, "highest_filled_orbital": {"eV": 0.07, "percent_on_the_guest": 2}, "lowest_empty_orbital": {"eV": 2.23, "percent_on_the_guest": 6}}, "0": {"nearest_atoms_Å": {"Se": [2.81, 2.81, 2.98, 3.01]}, "guest_off_its_site_Å": 0.83, "largest_move_of_a_host_atom_Å": 0.66, "the_cell's_moment_μB": 1, "moment_on_the_guest_μB": 0.04, "highest_filled_orbital": {"eV": 0.1, "percent_on_the_guest": 4}, "lowest_empty_orbital": {"eV": 0.71, "percent_on_the_guest": 5}}, "-1": {"nearest_atoms_Å": {"Se": [2.84, 2.86, 2.87, 2.89]}, "guest_off_its_site_Å": 0.26, "largest_move_of_a_host_atom_Å": 0.56, "the_cell's_moment_μB": 0, "highest_filled_orbital": {"eV": 0.12, "percent_on_the_guest": 4}, "lowest_empty_orbital": {"eV": 3.36, "percent_on_the_guest": 0}}}}, "DD-RSH-CAM": {"moments_and_shares": "Hirshfeld's and Voronoi's, in our DFT code", "nearest_atoms_of_the_replaced_atom_Å": {"Se": [2.51, 2.51, 2.51, 2.51]}, "by_charge": {"+3": {"nearest_atoms_Å": {"Se": [2.92, 2.95, 3.02, 3.23, 3.3], "Zn": [3.2, 3.45]}, "guest_off_its_site_Å": 1.49, "largest_move_of_a_host_atom_Å": 1.4, "the_cell's_moment_μB": 0, "highest_filled_orbital": {"eV": 0.0, "percent_on_the_guest": 2}, "lowest_empty_orbital": {"eV": 2.74, "percent_on_the_guest": 6}}, "+1": {"nearest_atoms_Å": {"Se": [2.88, 2.93, 3.07, 3.07], "Zn": [3.48, 3.51]}, "guest_off_its_site_Å": 1.17, "largest_move_of_a_host_atom_Å": 1.35, "the_cell's_moment_μB": 0, "highest_filled_orbital": {"eV": 0.12, "percent_on_the_guest": 2}, "lowest_empty_orbital": {"eV": 2.74, "percent_on_the_guest": 6}}, "0": {"nearest_atoms_Å": {"Se": [2.82, 2.82, 2.97, 3.0]}, "guest_off_its_site_Å": 0.83, "largest_move_of_a_host_atom_Å": 0.68, "the_cell's_moment_μB": 1, "moment_on_the_guest_μB": 0.04, "highest_filled_orbital": {"eV": 0.22, "percent_on_the_guest": 5}, "lowest_empty_orbital": {"eV": 1.21, "percent_on_the_guest": 5}}, "-1": {"nearest_atoms_Å": {"Se": [2.84, 2.84, 2.85, 2.86]}, "guest_off_its_site_Å": 0.25, "largest_move_of_a_host_atom_Å": 0.58, "the_cell's_moment_μB": 0, "highest_filled_orbital": {"eV": 0.15, "percent_on_the_guest": 6}, "lowest_empty_orbital": {"eV": 4.06, "percent_on_the_guest": 0}}}}}, "structure": {"host": {"relaxed_in": "r²SCAN", "relaxed_by": "our DFT code", "cell": {"a": 11.404}, "sites": [["Mg", "4a", 0, 0, 0], ["Zn", "4b", 0.5, 0.5, 0.5], ["Zn", "24g", 0.0001, 0.25, 0.25], ["Se", "16e", 0.128, 0.128, 0.128], ["Se", "16e", 0.6251, 0.6251, 0.6251]], "starting_structure": "an ordered model of a disordered alloy, made by putting other elements into a structure from the Materials Project or the Crystallography Open Database and relaxing it with the learned potential PET-OMat"}, "defect_in_r²SCAN": {"supercell_vectors_Å": [[0.0, 11.404, 0.0], [-11.404, 0.0, 0.0], [0.0, 0.0, 11.404]], "the_16_nearest_atoms_from_the_guest_by_charge_Å": {"+1": [["Se", 0.38, 2.01, 2.05], ["Se", 0.6, -2.04, -2.03], ["Se", -2.41, -1.03, 1.7], ["Se", -2.44, 1.69, -1.02], ["Zn", 1.95, 0.33, -2.84], ["Zn", 1.95, -2.88, 0.36], ["Se", 3.06, 1.66, -1.07], ["Se", 3.05, -1.09, 1.68], ["Zn", 1.74, 3.21, 0.47], ["Zn", 1.73, 0.43, 3.26], ["Zn", -1.75, -2.45, -2.42], ["Zn", -1.15, 3.14, -2.41], ["Zn", -1.15, -2.44, 3.16], ["Se", 0.32, 1.74, -3.93], ["Se", 0.31, -3.96, 1.76], ["Zn", 4.6, 0.31, 0.34]], "0": [["Se", 1.71, -1.64, -1.47], ["Se", -1.84, 1.9, -1.12], ["Se", -1.77, -1.21, 1.96], ["Se", 1.25, 1.8, 1.94], ["Zn", -0.26, -2.72, -2.57], ["Zn", 2.77, 0.32, -2.57], ["Zn", 2.76, -2.71, 0.5], ["Zn", -3.11, 0.34, -2.42], ["Zn", -0.28, 3.17, -2.42], ["Zn", -3.1, -2.54, 0.48], ["Zn", 2.6, 3.14, 0.47], ["Zn", -0.29, -2.54, 3.28], ["Zn", 2.59, 0.33, 3.27], ["Se", -1.64, -1.13, -3.83], ["Se", 1.19, 1.71, -3.83], ["Se", -1.65, -3.97, -1.0]], "-1": [["Se", -1.59, -1.59, 1.74], ["Se", -1.43, 1.83, -1.7], ["Se", 1.84, -1.43, -1.7], ["Se", 1.77, 1.75, 1.5], ["Zn", -2.72, -2.73, -0.03], ["Zn", -2.71, 0.19, 2.86], ["Zn", 0.19, -2.72, 2.85], ["Zn", 0.23, -2.69, -2.95], ["Zn", -2.69, 0.22, -2.95], ["Zn", -2.68, 3.07, -0.09], ["Zn", 3.09, -2.69, -0.09], ["Zn", 0.22, 3.05, 2.79], ["Zn", 3.07, 0.21, 2.79], ["Zn", 0.19, 3.07, -2.94], ["Zn", 3.08, 0.18, -2.94], ["Zn", 3.06, 3.05, -0.04]]}}}, "notes": {"on all the methods": ["Charges from +3 to −1 were calculated, in a supercell of 64 atoms whose images lie 11.4 Å apart. There, at one mean-value k-point, away from Γ, VASP relaxed 76 defect structures with PBEsol, and then, with r²SCAN, the best at each charge that the defect held. A relaxation stops, often at its first step in the second functional, once it is predicted to gain under 4 meV more in the first or 8 meV in the second (16 after its first step), and that gain is counted. One that runs out of steps may have up to 50 meV left. The size correction (after Kumagai and Oba) uses a static permittivity of 9.2. Of the structures in PBEsol, 44 began from random distortions, at charges of +3, +2, +1, 0 and −1, and 24 of these came to no usable end. Where PBEsol left other forms near the best there, the lowest few were relaxed in r²SCAN too. Last, twelve in PBEsol began from the best structure of a nearby charge. That stage, with its finds carried to nearby charges, lowered the first supercell's own state by 0.29 eV at +1. Since the first supercell's size can decide between close structures, three more of them, at a charge of −1, were relaxed in r²SCAN in a larger one too. No clearly lower state came of that.", "Only the nearest neighbours are listed, so longer bonds may be left out.", "Every value leaves out spin–orbit coupling, which in r²SCAN narrows the host's gap by 0.12 eV (6%).", "The host was relaxed with its symmetry kept. On a coarser k-mesh that both codes took, VASP's gap with the supercell's PAW files differs from our DFT code's in HSE06 by −0.019 eV (−0.7%), and in DD-RSH-CAM by −0.023 eV (−0.7%).", "DD-RSH-CAM's share of exact exchange comes from the electronic permittivity in r²SCAN, and wasn't made self-consistent. Fitted to the screening in the random-phase approximation on r²SCAN's bands, its inverse range is 1.22 Å⁻¹.", "The search can still miss a lower structure. In 91 settled defects of a random sample, twelve further random starting structures at each charge that they held lowered the least energy at some Fermi level by over 0.1 eV in 11, in r²SCAN's first supercell. The median of those falls was 0.4 eV (17% of the gap), and the largest 1.9 eV. Counting unstable charges too, 27 of 424 states fell by over 0.1 eV. This record's values include no such further random structures.", "At a charge of +1, the stage with random starts replaced the search's earlier state, for a gain of under 0.5 eV. That earlier state didn't go on to any larger supercell or hybrid, where it could be the lower. ", "To scale any error here, 0.1 eV is 4% of this crystal's gap in HSE06. The tests and other runs of ours that the methods' notes cite mostly used earlier builds of the programs."], "on r²SCAN": ["Aligned by the mean electrostatic potential, HSE06's valence-band top lies 0.34 eV below r²SCAN's, and its conduction-band bottom 0.20 eV above r²SCAN's, whose gap is 1.95 eV with the supercell's settings. Unless it is said below, a deep level stays put while those edges move, so its depth changes by that edge's shift.", "With r²SCAN, VASP also relaxed the states that are stable or nearly so in a larger supercell, of 128 atoms whose images lie 16.1 Å apart, and corrected them likewise. That changed their energies by +0.11 eV at +1, −0.01 eV at 0 with the hole trapped and +0.07 eV at −1. The results include those changes, while the structures and the relaxation that follows a capture are the first cell's. Any other charge takes the change of the nearest one that was repeated without a trapped carrier. Counting from the valence-band top, the first cell alone gave (+1/0) unsettled at 0.35 eV; (0/−1) at 0.89 eV.", "The level (+1/0) isn't settled, since if the localised hole comes out too deep, it comes out too near the valence band. The crossing (+1/−1) doesn't depend on that, and lies 0.60 eV above the valence-band top. At the level (0/−1) the hole is localised on a single Se (one with 1 K and 3 Zn neighbours). Its energy is taken from the orbital that it empties, in the distorted cell with that orbital filled, since r²SCAN would spread it out, and moves with the valence-band top from r²SCAN to HSE06.", "At a charge of −1, it has 4 Se at 2.84 to 2.91 Å, where Mg had 4 Se at 2.53 Å, and lies 0.3 Å off the site. At a charge of +1, it has 4 Se at 2.90 to 3.13 Å and 2 Zn at 3.46 to 3.50 Å, where Mg had 4 Se at 2.53 Å, and lies 1.2 Å off the site, and one Se atom has moved 1.3 Å away from the defect's site, and two Se have formed a bond of 2.42 Å. At a charge of 0 the defect has the localised hole. 57% of its orbital is on one Se, with 7% on another Se and 7% on one K nearby. The first Se's 3 bonds to Zn, of 2.39 Å, lengthen by 0.10 Å, and its bond to K, of 2.88 Å, shortens by 0.09 Å. The Se moves 0.30 Å relative to those neighbours.", "At a charge of +3 it or the atoms near it can rearrange, but the best such structure that was found misses being stable by 0.52 eV where it comes nearest: it has 5 Se at 2.95 to 3.34 Å and 2 Zn at 3.18 to 3.43 Å, where Mg had 4 Se at 2.53 Å, and lies 1.5 Å off the site, and one Se atom has moved 1.4 Å away from the defect's site, and two Se have formed a bond of 2.37 Å.", "These energies put the crystal 8 meV per atom above its competing phases of other formulas, which is within the functional's error, so it is taken as level with them, which narrows the chemical potentials' range or fixes them.", "At a charge of 0 the defect can capture an electron from the conduction-band bottom, which frees 1.53 eV. The atoms then move, by 4.4 amu^½ Å in mass-weighted distance, and give 0.28 eV to phonons, so the emission peaks at 1.25 eV. Of that relaxation, 0.09 eV is the correction for the cell's size, mostly for the ions' polarisation beyond it. The motion and its forces are only those within the cell. By the forces that set off that motion, the phonons' mean energy is 24 meV, and so the Huang–Rhys factor is 12. That makes the band 0.19 eV wide at half its height in the cold, and 0.29 eV at 300 K. The two states' parabolas cross 1.4 eV up, which is the classical barrier to capture without light. Any error in HSE06's gap passes into these energies. Stiff modes rule the phonons' mean energy, so the Huang–Rhys factor is a lower bound. In our tests of an earlier version of this method in GaN, emission peaks were 0.15 to 0.9 eV too low, or 4 to 26% of its gap.", "These numbers aren't settled, and are only for information. Counted from the valence-band top, the runs put the level (+1/0) at 0.23 eV.", "The supercell's shape and volume were held, and the strain around this K reaches its images, so the formation energies may be too high or too low.", "HSE06 often makes so wide a gap too narrow, by a few tenths of an eV or, in the widest, by over 2 eV, so levels may lie further from one edge or both than is given, and one just inside the true gap may be missed. The edges' error also passes into the formation energies of charged states, and of those with a shallow or localised carrier.", "The chemical potentials rest on energies at 0 K in r²SCAN, by our DFT code, of the elements, the host and any competing phases, each relaxed within its symmetry and searched for lower magnetic states in small cells. Those phases were picked from lists of known and predicted crystals by earlier calculations and learned potentials' estimates, so one may have been missed. Unmeasured cells that seem to be only the host with a little of the guest weren't counted.", "The potentials depend on a compound of which our lists have no measured structure. If it isn't really so stable, the defect would usually cost less.", "This K has no valence electron left to give once the defect's charge is −1, so at +1 the further holes are on the host's atoms."], "on HSE06": ["Our DFT code then relaxed the perfect cell and seven of the defect's structures in HSE06, on the same lattice. The perfect cell's atoms hardly moved. The valence-band top and the gap of 2.50 eV are HSE06's by our DFT code for the crystal's own cell, whose atoms were relaxed likewise, but on a k-mesh and with its symmetry kept. That hardly changed the gap.", "At each structure's end our DFT code searched for a lower electronic state, with the net spin free. The atoms were held in that search, so it can miss a state that is lower only once they have moved. For the states that count it found none more than 0.03 eV lower.", "At a charge of 0 the defect was also relaxed from the structure and spin that it has in DD-RSH-CAM, which gave the state that counts, whose gain on relaxing is from there.", "With r²SCAN, VASP also relaxed the states that are stable or nearly so in a larger supercell, of 128 atoms whose images lie 16.1 Å apart, and corrected them likewise. That changed their energies by +0.11 eV at +1, −0.01 eV at 0 and +0.07 eV at −1. HSE06 wasn't run in that cell, and its energies at those charges are given the same changes. Any other charge takes the change of the nearest one that was repeated without a trapped carrier. Where its own hole is spread and not trapped, that state takes the change of the one without it.", "As the Fermi level rises through the gap, the defect's charge goes from +1 to 0, then −1. (+1/0) lies 0.58 eV above the valence-band top and 1.92 eV below the conduction-band bottom. (0/−1) lies 0.68 eV above the valence-band top and 1.81 eV below the conduction-band bottom.", "Counting from the valence-band top, the study from r²SCAN's energies, in the same gap, has (+1/0) unsettled at 0.23 eV; (0/−1) at 0.97 eV. That study's energy at a charge of 0 isn't plain r²SCAN's, whose self-interaction tends to spread a carrier. The trapped hole's energy is taken from its orbital, as calculated in the same structure without that carrier.", "At a charge of −1, it has 4 Se at 2.84 to 2.89 Å, where Mg had 4 Se at 2.53 Å, and lies 0.3 Å off the site. At a charge of 0, with one unpaired electron and 57% of the atoms' spin on two Se, it has 4 Se at 2.81 to 3.01 Å, where Mg had 4 Se at 2.53 Å, and lies 0.8 Å off the site. At a charge of +1, it has 4 Se at 2.89 to 3.09 Å and 2 Zn at 3.49 to 3.52 Å, where Mg had 4 Se at 2.53 Å, and lies 1.2 Å off the site, and one Se atom has moved 1.3 Å away from the defect's site, and two Se have formed a bond of 2.38 Å.", "At a charge of +3 it can rearrange, but the best such structure that was found misses being stable by 0.36 eV where it comes nearest: it has 5 Se at 2.93 to 3.34 Å and 2 Zn at 3.21 to 3.45 Å, where Mg had 4 Se at 2.53 Å, and lies 1.5 Å off the site, and one Se atom has moved 1.4 Å away from the defect's site, and two Se have formed a bond of 2.36 Å.", "The defect's own relaxation in HSE06 gained 0.04 eV at +3, 0.03 eV at +1, 0.01 eV at 0 and 0.01 eV at −1. With self-interaction taken out, the study in r²SCAN traps a hole 0.97 eV from the valence-band top, at a charge of 0. Methods can differ by half an eV or more on such a carrier, even on one structure.", "At a charge of 0 the defect can capture an electron from the conduction-band bottom, which frees 1.81 eV. The atoms then move, by 8.0 amu^½ Å in mass-weighted distance, and give 0.28 eV to phonons, so the emission peaks at 1.53 eV. Of that relaxation, 0.07 eV is the correction for the cell's size, mostly for the ions' polarisation beyond it. The motion and its forces are only those within the cell. By the forces that set off that motion, the phonons' mean energy is 18 meV, and so the Huang–Rhys factor is 15. That makes the band 0.17 eV wide at half its height in the cold, and 0.29 eV at 300 K. The two states' parabolas cross 2.1 eV up, which is the classical barrier to capture without light. Any error in HSE06's gap passes into these energies. Stiff modes rule the phonons' mean energy, so the Huang–Rhys factor is a lower bound. This hybrid's light, as it's calculated here, wasn't checked against measurement.", "These further numbers aren't settled. A state at a charge of +2 isn't counted, since a carrier is held only weakly or loosely, and a distortion that wasn't calculated might trap it. If it is counted, then by HSE06's own states, at +3, +2, +1, 0 and −1, the uncounted state at a charge of +2 misses being stable by 0.47 eV.", "The charge 0 is stable by only 0.05 eV, which is within this method's error, so it may not be stable at all. HSE06 often makes so wide a gap too narrow, by a few tenths of an eV or, in the widest, by over 2 eV, so levels may lie further from one edge or both than is given, and one just inside the true gap may be missed.", "This K has no valence electron left to give once the defect's charge is −1, so at +1 the further holes are on the host's atoms."], "on DD-RSH-CAM": ["Our DFT code then relaxed the perfect cell and six of the defect's structures in DD-RSH-CAM, on the same lattice. The perfect cell's atoms moved by up to 0.01 Å, which gained 0.02 eV, and the defect's structures were given the same moves beforehand. The valence-band top and the gap of 3.20 eV are DD-RSH-CAM's by our DFT code for the crystal's own cell, whose atoms were relaxed likewise, but on a k-mesh and with its symmetry kept. That hardly changed the gap. DD-RSH-CAM's share of exact exchange falls from 100% at short range to 16% at long range, which is the inverse of the crystal's electronic permittivity, and is half way between at 0.4 Å.", "At each structure's end our DFT code searched for a lower electronic state, with the net spin free. The atoms were held in that search, so it can miss a state that is lower only once they have moved. For the states that count it found none more than 0.03 eV lower.", "With r²SCAN, VASP also relaxed the states that are stable or nearly so in a larger supercell, of 128 atoms whose images lie 16.1 Å apart, and corrected them likewise. That changed their energies by +0.11 eV at +1, −0.01 eV at 0 and +0.07 eV at −1. DD-RSH-CAM wasn't run in that cell, and its energies at those charges are given the same changes. Any other charge takes the change of the nearest one that was repeated without a trapped carrier. Where its own hole is spread and not trapped, that state takes the change of the one without it.", "As the Fermi level rises through the gap, the defect's charge goes from +3 to +1, then 0, then −1. (+3/+1) lies 0.10 eV above the valence-band top and 3.10 eV below the conduction-band bottom. It takes more than one electron at once (negative U), and there the charge +2 lies 0.35 eV higher. (+1/0) lies 0.92 eV above the valence-band top and 2.28 eV below the conduction-band bottom. (0/−1) lies 0.98 eV above the valence-band top and 2.22 eV below the conduction-band bottom.", "Counting from the valence-band top, the study from r²SCAN's energies, in HSE06's gap of 2.5 eV, has (+1/0) unsettled at 0.23 eV; (0/−1) at 0.97 eV. That puts (0/−1) 1.53 eV below HSE06's conduction-band bottom. That study's energy at a charge of 0 isn't plain r²SCAN's, whose self-interaction tends to spread a carrier. The trapped hole's energy is taken from its orbital, as calculated in the same structure without that carrier.", "At a charge of −1, it has 4 Se at 2.85 Å, where Mg had 4 Se at 2.52 Å, and lies 0.3 Å off the site. At a charge of 0, with one unpaired electron and 61% of the atoms' spin on two Se, it has 4 Se at 2.82 to 3.00 Å, where Mg had 4 Se at 2.52 Å, and lies 0.8 Å off the site. At a charge of +1, it has 4 Se at 2.88 to 3.07 Å and 2 Zn at 3.48 to 3.51 Å, where Mg had 4 Se at 2.52 Å, and lies 1.2 Å off the site, and one Se atom has moved 1.4 Å away from the defect's site, and two Se have formed a bond of 2.37 Å. At a charge of +3, it has 5 Se at 2.92 to 3.30 Å and 2 Zn at 3.20 to 3.45 Å, where Mg had 4 Se at 2.52 Å, and lies 1.5 Å off the site, and one Se atom has moved 1.4 Å away from the defect's site, and two Se have formed a bond of 2.36 Å.", "The defect's own relaxation in DD-RSH-CAM gained 0.06 eV at +3, 0.21 eV at +2, 0.05 eV at +1, 0.02 eV at 0 and 0.01 eV at −1. With self-interaction taken out, the study in r²SCAN traps a hole 0.97 eV from the valence-band top, at a charge of 0. Methods can differ by half an eV or more on such a carrier, even on one structure.", "At a charge of 0 the defect can capture an electron from the conduction-band bottom, which frees 2.22 eV. The atoms then move, by 8.2 amu^½ Å in mass-weighted distance, and give 0.29 eV to phonons, so the emission peaks at 1.94 eV. Of that relaxation, 0.07 eV is the correction for the cell's size, mostly for the ions' polarisation beyond it. The motion and its forces are only those within the cell. By the forces that set off that motion, the phonons' mean energy is 20 meV. That makes the band 0.18 eV wide at half its height in the cold, and 0.29 eV at 300 K. The two states' parabolas cross 3.3 eV up, which is the classical barrier to capture without light. Any error in DD-RSH-CAM's gap passes into these energies. Stiff modes rule the phonons' mean energy, and far softer ones the atoms' motion, so that Huang–Rhys factor can't be trusted. This hybrid's light, as it's calculated here, wasn't checked against measurement.", "That near the valence-band top, and at so high a charge, (+3/+1) may not lie in the gap at all, given the error of the correction for the cell's size.", "The charge 0 is stable by only 0.03 eV, which is within this method's error, so it may not be stable at all.", "The search can miss holes that are trapped on separate anions, and the hybrid was given a further start for them only where its notes say so, on one choice of atoms. So a state with several holes may lie lower than any here, by some tenths of an eV or more, which would move or add levels on the valence band's side.", "This K has no valence electron left to give once the defect's charge is −1, so at +1 and +3 the further holes are on the host's atoms."]}, "run_times": ["HSE06 single point, with a search for lower states, in our DFT code, 2 runs (64 atoms): 88 to 235 s each on 8 vCPUs (AMD EPYC).", "HSE06 relaxation, with a search for lower states, in our DFT code, 9 runs (64 atoms): 91 to 1,229 s each on 8 vCPUs (AMD EPYC, Intel Xeon).", "HSE06 band edges of the host in our DFT code (16 atoms): 20 s on 16 vCPUs (AMD EPYC).", "HSE06 relaxation of the host's own cell in our DFT code (16 atoms): 105 s on 8 vCPUs (Intel Xeon).", "HSE06 band edges of the host in our DFT code (16 atoms): 64 s on 8 vCPUs (AMD EPYC).", "DD-RSH-CAM single point, with a search for lower states, in our DFT code, 2 runs (64 atoms): 163 to 280 s each on 8 vCPUs (AMD EPYC, Intel Xeon).", "DD-RSH-CAM relaxation, with a search for lower states, in our DFT code, 8 runs (64 atoms): 210 to 1,818 s each on 8 vCPUs (AMD EPYC, Intel Xeon).", "DD-RSH-CAM band edges of the host in our DFT code (16 atoms): 48 s on 16 vCPUs (AMD EPYC).", "DD-RSH-CAM relaxation of the host's own cell in our DFT code (16 atoms): 224 s on 8 vCPUs (Intel Xeon).", "DD-RSH-CAM band edges of the host in our DFT code (16 atoms): 260 s on 8 vCPUs (Intel Xeon).", "HSE06 single point of a reference in our DFT code, 2 runs (1 to 2 atoms): 9 to 17 s each on 8 vCPUs (AMD EPYC).", "r²SCAN single point, with a search for lower states, in our DFT code, 4 runs (64 atoms): 47 to 75 s each on 8 vCPUs (AMD EPYC).", "r²SCAN single point of a reference in our DFT code, 2 runs (1 to 2 atoms): 3 s each on 8 vCPUs (AMD EPYC)."]}